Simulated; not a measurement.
{"formula": "CrRh2Pt", "space_group": "I-4m2", "property": "Bader charges", "method": {"name": "r²SCAN, with Bader's analysis of the density", "program": "our DFT code", "known_error": "In our tests on over 100 crystals, our DFT code's and VASP's mean charges of an element differed by 0.01 e in the median, and by about 0.3 e at most, in perchlorates, where our DFT code's match a calculation with all the electrons."}, "notes": ["A Bader charge is not an oxidation state: in a salt it's usually smaller, and in an alloy it also counts how the atoms share the space.", "Our own script averages the atoms' charges, and gives any maximum of the density on a bond between two like atoms of a non-metal or metalloid to those atoms.", "Electrons between the atoms, as in an electride, count as an atom's unless the density has a maximum there.", "The values leave out spin–orbit coupling.", "The remaining notes are on the crystal's structure and ground state.", "r²SCAN puts the magnetic metals Cr, Fe and Co too low in energy beside many of their compounds, so one that has been made can seem unstable, most of all where that element is among its competing phases.", "r²SCAN can give a metal moments that are too large, or that the real one lacks, and can choose the wrong order."], "caution": "The crystal's structure or ground state is in some doubt; see the notes after the results.", "structure": {"cell": {"a": 3.814, "c": 7.7}, "sites": [["Cr", "2a", 0, 0, 0], ["Rh", "2b", 0, 0, 0.5], ["Rh", "2c", 0, 0.5, 0.25], ["Pt", "2d", 0, 0.5, 0.75]], "relaxed_in": "r²SCAN", "starting_structure": "a calculated one from the Alexandria database"}, "values": {"mean_charges_e": {"Cr": 1.07, "Rh": -0.2, "Pt": -0.67}, "mean_basin_volumes_Å3": {"Cr": 9.6, "Rh": 14.7, "Pt": 17.1}}, "ground_state": {"method": "r²SCAN", "program": "our DFT code", "energy_above_hull_meV_per_atom": 44, "magnetic_order": "antiferromagnetic"}, "notes_on_the_results": {"notes": ["The remaining notes are on the crystal's structure and ground state.", "Another structure of this formula, one from Alexandria in space group P4/mmm, lies 42 meV per atom below the crystal."]}, "run_times": {"this_property": ["Our DFT code, r²SCAN single point with Bader charges (8 atoms, 810 k-points, spin-polarised): 2.0 min on 4 vCPUs (Intel Xeon)."]}}